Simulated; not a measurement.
{"series": "Capture at the (+2/+1) level of Te_Si in silicon, alone and with a neighbouring defect", "what_changes": "the neighbour", "about": "These values are gathered from the members' own records, and the series may have further members that aren't given here. A pair of members is compared in the methods that have both. The methods disagree on it if two put it in opposite orders, each by more than any stated margin, and it's otherwise too close to tell if one is within that margin. Signs are counted likewise. A percentage is null where the mean size is within the margin. Agreement between methods doesn't show that they're right.", "quantities": [{"quantity": "the level above the valence band, in eV", "methods_and_checks": ["DFT, in supercells of 120 to 224 sites, with the screened hybrid HSE06, r²SCAN with 1/ε∞ of exact exchange (DD-r²SCAN), the middle-range hybrid HISS and plain r²SCAN. Each has its own band edges and its own curves, along the line between the two charges' minima. A small v is a vacancy. HSE06's levels passed their lab check, missing 55 measured ones, mostly in Si, Ge and GaN, by 0.13 eV on average (10% of the gap), while HISS's and r²SCAN's failed it. HSE06's differences within a host missed by 0.14 eV, nearly their own mean size, its only three in oxides were about 0.4 eV too shallow, and no gate oxide or silicon nitride was checked."], "members": [{"member": "Te_Si", "HSE06": 0.73, "DD-r²SCAN": 0.67, "HISS": 1.01, "r²SCAN": 0.39}, {"member": "Te_Si–C_i", "note": "Its own record has further notes.", "HSE06": 0.36, "HISS": 0.47, "r²SCAN": 0.09}, {"member": "Te_Si–O_i", "DD-r²SCAN": 0.71, "HISS": 1.05, "r²SCAN": 0.43}, {"member": "S_Si–Te_Si", "DD-r²SCAN": 0.74, "HISS": 1.09, "r²SCAN": 0.46}, {"member": "Ge_Si–Te_Si", "HSE06": 0.75, "DD-r²SCAN": 0.69, "HISS": 1.03, "r²SCAN": 0.41}, {"member": "As_Si–Te_Si", "note": "Its own record has further notes. In As_Si–Te_Si(+1), As has left its site. It's outside the gap in r²SCAN.", "HSE06": 0.07, "DD-r²SCAN": 0.09, "HISS": 0.29, "r²SCAN": -0.12}, {"member": "Se_Si–Te_Si", "DD-r²SCAN": 0.69, "HISS": 1.04, "r²SCAN": 0.43}, {"member": "Sn_Si–Te_Si", "note": "Its own record has further notes.", "DD-r²SCAN": 0.71, "HISS": 1.04, "r²SCAN": 0.43}, {"member": "Sb_Si–Te_Si", "note": "Its own record has further notes. In Sb_Si–Te_Si(+1), Te has left its site.", "DD-r²SCAN": 0.28, "HISS": 0.46, "r²SCAN": 0.08}, {"member": "Te_Si–Te_Si", "note": "Its own record has further notes. In Te_Si–Te_Si(+2), Te has left its site.", "HSE06": 0.82, "DD-r²SCAN": 0.75, "HISS": 1.09, "r²SCAN": 0.48}, {"member": "Pt_Si–Te_Si", "HSE06": 0.25, "HISS": 0.35, "r²SCAN": 0.09}, {"member": "Bi_Si–Te_Si", "note": "+2 is never the stable charge. Its own record has further notes. In Bi_Si–Te_Si(+1), Te has left its site. It's outside the gap in r²SCAN.", "HSE06": 0.05, "DD-r²SCAN": 0.09, "HISS": 0.28}]}, {"quantity": "the mean of the two charges' relaxation energies, in eV", "methods_and_checks": ["DFT, in supercells of 120 to 224 sites, with the screened hybrid HSE06, r²SCAN with 1/ε∞ of exact exchange (DD-r²SCAN), the middle-range hybrid HISS and plain r²SCAN. Each has its own band edges and its own curves, along the line between the two charges' minima. A small v is a vacancy. These missed their lab check: 20 in HSE06, mostly in GaN, were too large by 0.17 eV on average (53% of their mean), as an offset and not a factor, though changes within a host were good to 28%."], "members": [{"member": "Te_Si", "HSE06": 0.03, "DD-r²SCAN": 0.03, "HISS": 0.03, "r²SCAN": 0.02}, {"member": "Te_Si–C_i", "note": "Its own record has further notes.", "HSE06": 0.5, "DD-r²SCAN": 0.48, "HISS": 0.6, "r²SCAN": 0.4}, {"member": "Te_Si–O_i", "HSE06": 0.03, "DD-r²SCAN": 0.04, "HISS": 0.04, "r²SCAN": 0.03}, {"member": "S_Si–Te_Si", "HSE06": 0.02, "DD-r²SCAN": 0.03, "HISS": 0.02, "r²SCAN": 0.02}, {"member": "Ge_Si–Te_Si", "HSE06": 0.03, "DD-r²SCAN": 0.03, "HISS": 0.03, "r²SCAN": 0.02}, {"member": "As_Si–Te_Si", "note": "Its own record has further notes. In As_Si–Te_Si(+1), As has left its site. r²SCAN's rests on an extended curve.", "HSE06": 0.37, "HISS": 0.37, "r²SCAN": 0.31}, {"member": "Se_Si–Te_Si", "HSE06": 0.04, "DD-r²SCAN": 0.04, "HISS": 0.03, "r²SCAN": 0.03}, {"member": "Sn_Si–Te_Si", "note": "Its own record has further notes.", "HSE06": 0.03, "DD-r²SCAN": 0.04, "HISS": 0.03, "r²SCAN": 0.03}, {"member": "Sb_Si–Te_Si", "note": "Its own record has further notes. In Sb_Si–Te_Si(+1), Te has left its site. r²SCAN's rests on an extended curve.", "HSE06": 0.42, "DD-r²SCAN": 0.4, "HISS": 0.48}, {"member": "Te_Si–Te_Si", "note": "Its own record has further notes. In Te_Si–Te_Si(+2), Te has left its site.", "HSE06": 0.03, "DD-r²SCAN": 0.04, "HISS": 0.03, "r²SCAN": 0.03}, {"member": "Pt_Si–Te_Si", "DD-r²SCAN": 0.13, "HISS": 0.16, "r²SCAN": 0.1}, {"member": "Bi_Si–Te_Si", "note": "+2 is never the stable charge. Its own record has further notes. In Bi_Si–Te_Si(+1), Te has left its site. r²SCAN's rests on an extended curve.", "HSE06": 0.44, "DD-r²SCAN": 0.42, "HISS": 0.5, "r²SCAN": 0.36}]}, {"quantity": "the classical barrier to capturing an electron, in eV, where the level is in the gap and the curves give one under 2.5"}, {"quantity": "the classical barrier to capturing a hole, in eV, where the level is in the gap and the curves give one under 2.5", "methods_and_checks": ["DFT, in supercells of 120 to 224 sites, with the screened hybrid HSE06, r²SCAN with 1/ε∞ of exact exchange (DD-r²SCAN), the middle-range hybrid HISS and plain r²SCAN. Each has its own band edges and its own curves, along the line between the two charges' minima. A small v is a vacancy. These missed their lab check: half of 16 in HSE06 were 0.12 to 2.3 eV where the measured activation energy is under 0.09, so a high one doesn't show that the real capture is slow."], "members": [{"member": "Te_Si", "note": "HSE06's is over 2.5.", "r²SCAN": 1.06}, {"member": "Te_Si–C_i", "note": "Its own record has further notes."}, {"member": "Te_Si–O_i", "note": "HSE06's is over 2.5."}, {"member": "S_Si–Te_Si", "note": "HSE06's is over 2.5."}, {"member": "Ge_Si–Te_Si", "note": "HSE06's is over 2.5."}, {"member": "As_Si–Te_Si", "note": "Its own record has further notes. In As_Si–Te_Si(+1), As has left its site.", "HSE06": 0.09, "DD-r²SCAN": 0.07, "HISS": 0.02}, {"member": "Se_Si–Te_Si", "note": "HSE06's is over 2.5."}, {"member": "Sn_Si–Te_Si", "note": "Its own record has further notes."}, {"member": "Sb_Si–Te_Si", "note": "Its own record has further notes. In Sb_Si–Te_Si(+1), Te has left its site.", "HSE06": 0.09, "DD-r²SCAN": 0.06, "HISS": 0.02}, {"member": "Te_Si–Te_Si", "note": "Its own record has further notes. In Te_Si–Te_Si(+2), Te has left its site. HSE06's is over 2.5."}, {"member": "Pt_Si–Te_Si", "HSE06": 0.02, "DD-r²SCAN": 0.02, "HISS": 0.06, "r²SCAN": 0.0}, {"member": "Bi_Si–Te_Si", "note": "+2 is never the stable charge. Its own record has further notes. In Bi_Si–Te_Si(+1), Te has left its site.", "DD-r²SCAN": 0.08, "HISS": 0.03}]}]}